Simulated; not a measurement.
{"formula": "HgSe", "space_group": "F-43m", "property": "relaxed structure and ground state", "method": {"name": "OFR2", "program": "VASP 6.6.1", "in_general": "The crystal is relaxed with density functional theory in VASP, a plane-wave PAW code, using OFR2, a meta-GGA functional that takes the density's Laplacian in place of the orbitals' kinetic energy, with spin. DFT starts from a learned potential's guess (PET-MAD or PET-OMat) where that lies near the starting structure, and from the starting structure too where the guess goes far. A few collinear magnetic orders are tried wherever a moment survives, and the relaxation keeps the starting symmetry unless such an order lowers it. All this is at 0 K, for perfectly ordered crystals, without zero-point energy, spin–orbit coupling, a Hubbard U or long-range dispersion forces. VASP gives the energies, forces and stresses, and our own optimiser moves the atoms and the cell, with the stress corrected for the finite cutoff. In our tests 14 of 17 magnets with up to four atoms gave a result, for 4 to 38 core-hours each, and most larger ones hadn't after three hours on 16 CPUs. Its stress missed its energy's slope by enough to move the volumes of elemental H, Mn and Fe by 4 to 5%, and its forces on Zr were noisy by up to 0.08 eV/Å. Two elements that it doesn't take here converged in it to energies that seem too low by over 0.1 eV per atom, and a compound could do the same.", "caveats": ["In our tests this functional took one or more elements, which it isn't run on, to energies that seem too low by over 0.1 eV per atom. A compound could do the same."]}, "structure": {"cell": {"a": 6.141}, "sites": [["Hg", "4a", 0, 0, 0], ["Se", "4c", 0.25, 0.25, 0.25]], "relaxed_in": "OFR2", "starting_structure": "a measured one from the Crystallography Open Database", "before_relaxation": {"space_group": "F-43m", "cell": {"a": 6.072}, "sites": [["Hg", "4a", 0, 0, 0], ["Se", "4c", 0.25, 0.25, 0.25]]}}, "values": {"volume_Å3_per_atom": 28.95, "density_g_per_cm3": 8.02, "formation_energy_eV_per_atom": -0.218, "band_gap_eV": 0.0, "magnetic_order": "none"}, "measured": ["Measured at an unlisted temperature: a = 6.084 Å (Earley, American Mineralogist 35, 337, 1950; COD 9000047). The relaxed volume is 2.8% larger.", "The calculation began from the structure of COD 1538962 (Inorganic Materials (USSR) 25, 198, 1989)."], "notes_on_the_results": {"notes": ["Relaxed HgSe: space group F-43m, 2 atoms in the primitive cell, 28.95 Å³ per atom, 8.02 g/cm³", "Neighbours: Hg has 4 Se at 2.66 Å [HgSe₄ tetrahedron]. Se has 4 Hg at 2.66 Å.", "Formation energy: −0.218 eV per atom, from solid Hg (space group R-3m) and trigonal Se (space group P3_121).", "Magnetism: no moments. No lower state came from starting with parallel spins.", "Band gap (OFR2): none, or under 0.05 eV, as the valence and conduction bands touch or nearly do. The density of states at the Fermi level, averaged over about 0.1 eV, is under 0.02 per eV per atom."]}, "run_times": {"this_calculation": ["VASP, OFR2 single point, 3 runs (2 atoms, light settings): from 22 s (5×5×5 k-mesh, spin-polarised) to 54 s (9×9×9 k-mesh, spin-polarised) on 4 vCPUs, summing to 1.9 min.", "The learned potential PET-OMat, finite-difference Hessian to precondition DFT's relaxation, 2 runs (2 atoms): 9 to 10 s each on 4 vCPUs (AMD EPYC).", "VASP, OFR2 relaxation, 2 runs (2 atoms, 3 steps): 67 s (9×9×9 k-mesh) and 98 s (12×12×12 k-mesh) on 4 vCPUs (Intel Xeon).", "VASP, OFR2 single point with band energies (2 atoms, 9×9×9 k-mesh, bands at 302 k-points): 1.7 min on 4 vCPUs (Intel Xeon).", "Together these used 27 vCPU-minutes."]}}